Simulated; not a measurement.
{"formula": "Sr2NiUO6", "space_group": "P2_1/c", "property": "orbital make-up of the electronic states", "method": {"name": "r²SCAN+U (U = 2.4 eV on Ni and 1 eV on uranium), with Löwdin's projections of the states", "program": "dft", "known_error": "We haven't tested it with a U on an f shell, and without a U another choice of orbitals often changes a share by 10 to 60% of itself, and typically moves a centre by 0.1 eV, or by 0.3 for an early metal's d and 0.7 for a metal's p."}, "notes": ["The DFT code projects the states on free atoms' orbitals, made orthogonal by Löwdin's method, and our own script averages over energy, so counts and shares are approximate.", "A shell's centre is the mean energy of the middle 80% of its filled states, over all its element's atoms, and its marks are the means around their 10% and 90% points. Its count includes its share of the bonds, so a formally empty shell has one too.", "What a shell has below the lowest energy that is counted, as in the 2s bands of N, O and F, is left out, so its count can be short.", "Energies are from the valence-band top, and states are counted down to −12 eV. A shell may have gaps between its marks, so its centre is a mean and needn't be a level. Weight in a distant band can pull a mark far out, and the centre too.", "The U lowers the filled states of the shell that it acts on and raises the empty ones, so these figures depend on its size.", "In reality the 5f states of U are much changed by spin–orbit coupling and by correlation, which are left out, so their figures are only a rough guide.", "The shares of the highest filled and the lowest empty state are means over any states that are degenerate with them. Those within 0.3 eV can differ, since a flatter band nearby can outweigh that state.", "The rest of the states lies in shells that aren't named, such as most elements' outer s, or in no orbital, as between the atoms. Most metals' empty p shells aren't projected on, so their neighbours' counts and shares take in part of that weight.", "The empty d shell of Sr is projected on for the shares, and not for the counts.", "The d shells of Sr and U are wide enough to take in part of the neighbours' states, so their weight in the filled states can be too high.", "The remaining notes are on the crystal's structure and ground state.", "In our tests on oxides of divalent Mn or Ni, the gap in r²SCAN with a U was mostly too narrow, by up to 1.8 eV.", "With spin–orbit coupling a gap in r²SCAN+U is usually too narrow, so it needn't be nearer the real one than the gap without.", "r²SCAN+U can choose the wrong magnetic order, or give one to a crystal that really has none."], "structure": {"cell": {"a": 5.776, "b": 5.791, "c": 9.968, "beta": 125.13}, "sites": [["Sr", "4e", 0.2412, 0.0319, 0.7482], ["Ni", "2a", 0, 0, 0], ["U", "2d", 0.5, 0, 0.5], ["O", "4e", 0.1795, 0.2144, 0.4638], ["O", "4e", 0.2472, 0.7165, 0.4616], ["O", "4e", 0.322, 0.0157, 0.2504]], "relaxed_in": "r²SCAN+U (U = 2.4 eV on Ni and 1 eV on uranium)", "starting_structure": "a calculated one from the Materials Project"}, "values": {"filled_shells": {"Ni 3d": {"electrons_per_atom": 8.2, "centre_eV": -2.76, "lower_mark_eV": -5.0, "upper_mark_eV": -1.0}, "U 6d": {"electrons_per_atom": 1.8, "centre_eV": -3.66, "lower_mark_eV": -4.7, "upper_mark_eV": -2.5}, "U 5f": {"electrons_per_atom": 2.4, "centre_eV": -2.31, "lower_mark_eV": -3.7, "upper_mark_eV": -0.9}, "O 2p": {"electrons_per_atom": 4.9, "centre_eV": -2.52, "lower_mark_eV": -4.4, "upper_mark_eV": -1.0}}, "shares_within_0.3_eV_of_the_valence_band_top_percent": {"O 2p": 64, "Ni 3d": 15, "U 5f": 14, "Sr 4d": 1, "the rest": 7}, "shares_within_0.3_eV_of_the_conduction_band_bottom_percent": {"U 5f": 98, "Sr 4d": 1}, "shares_of_the_highest_filled_state_percent": {"O 2p": 63, "Ni 3d": 15, "U 5f": 14, "Sr 4d": 1, "the rest": 7}, "shares_of_the_lowest_empty_state_percent": {"U 5f": 98, "Sr 4d": 1}}, "ground_state": {"method": "r²SCAN+U", "program": "dft", "energy_above_hull_meV_per_atom": 23, "magnetic_order": "antiferromagnetic"}, "run_times": {"this_property": ["r²SCAN+U single point with density of states, 2 runs (20 atoms, 75 k-points, 700-point k-mesh for the density of states, spin-polarised): 2.6 to 8.1 min each on 16 vCPUs (AMD EPYC).", "Of these, the runs added for the analysis of the shells (methods run: r²SCAN+U) used 42 vCPU-minutes.", "Of these, the runs added for the analysis of the band edges (methods run: r²SCAN+U) used 2.2 vCPU-hours.", "A calculation may also rest on runs that weren't added for it."]}}